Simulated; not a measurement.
{"subject": "A step of wet etching: the Si–N bond of SiF₃–N(SiH₃)₂, attacked in water by HF with H₃PO₄, with 3 further water molecules", "context": "The cluster is a free molecule that stands for one site of silicon nitride, with no lattice to hold it. The etchant is met in hot phosphoric acid with a fluoride. Clusters and etchants are crossed systematically, so this needn't be a workable etch, and one step's rate isn't a film's etch rate.", "cluster_smiles": "F[Si:1](F)(F)[N:2]([SiH3])[SiH3]", "etchant_smiles": "[FH:3].OP(O)(O)=O", "numbered_atoms": "1 is the centre, 2 leaves it, and 3 or an atom like it attacks. Protons on N, O, S and halogens are free to move, so the names are of the starting forms.", "total_charge": 0, "method": {"search": "A learned potential (OrbMol-v2), with a correction for the solvent that we fitted to DFT, searched at random for the complexes, intermediates and saddles, with protons passing directly or by way of the other molecules. It kept only paths on which the named etchant breaks the named bond, though a water may bind the centre too, and which leave the cluster's other bonds whole. So an attack by another of the molecules, on another bond or on a capping group may be faster. Most of that search ran on a quicker network that we taught to copy the potential, which then refined the lowest. All structures are closed shells, so no path by way of radicals, or of the solid's own electrons and holes, was searched.", "structures_and_vibrations": "B3LYP-D4 in PySCF, in a C-PCM continuum of water with SMD's radii (but at least 2 Å for metals), then converged the lowest candidates, followed each saddle downhill to both its ends by relaxations in short steps, and gave the vibrations, by differences of its forces. Its basis is def2-SVP on H to F, and def2-TZVP on heavier atoms without the main groups' f functions, with diffuse functions on N, chalcogens and halogens. Every structure, vibration and energy here is from DFT or beyond. ", "energies": "Final energies are single points by PySCF, in the def2-TZVPD basis with density fitting, in SMD's continuum of water at 25 °C, with SMD18's radii for Br and I and at least 2 Å for each metal. Elements past Kr have def2's scalar-relativistic core potentials, and there is no other relativity, no spin–orbit coupling and no counterpoise correction. The second continuum is C-PCM, with 1.2 times the van der Waals radii (1.32 Å for H, and at least 2.4 Å for metals) and no surface tensions. The values in a vacuum are on the same structures. There most ions with two or more negative charges don't bind their last electrons, which only the basis holds in. CCSD(T) is a composite estimate of its basis limit in a vacuum, with ωB97M-V's solvation energy added: Hartree–Fock in quadruple zeta, MP2's correlation extrapolated from triple and quadruple zeta (both by PySCF), and Psi4's DLPNO-CCSD(T) less its local MP2 in triple zeta, with its normal cut-offs, but for a tight one on pairs and looser ones on triples. The bases are jun-cc-pV(n+d)Z for H, B to F and Al to Cl, cc-pwCVnZ for the d block, and aug-cc-pwCVnZ less its highest diffuse shell for the heavier p block, with core potentials from Cu on. The d block's outer cores and the heavier p block's d shells are correlated, and other cores are frozen. On 14 small reactions of ours, the local approximation was 0.014 eV (0.6% of their mean size) from canonical CCSD(T) on average, and at most 0.04 eV (3%), and bound every complex a little too weakly. ωB97M-V was repeated in def2-QZVPPD, as a check of the basis. Psi4 repeated ωB97M-V as a second code, with PCMSolver's IEF-PCM on the same spheres, in the median of five tilings. It began from PySCF's orbitals in a small basis, and took from PySCF SMD's surface tensions and any core potentials' integrals.", "charges_and_bond_orders": "Charges, Wiberg's bond orders (both in intrinsic atomic orbitals) and frontier levels are ωB97M-V's in SMD. Atoms are numbered by their lines in that point's own structure, and angles are in degrees.", "free_energies": "A free energy adds to each method's energy the zero-point and thermal terms of a rigid rotor and harmonic oscillator, with Grimme's free-rotor entropy for soft modes, at 1 mol/L. Each state is the lowest arrangement that was found for it, with no symmetry number or entropy of conformers, so values are for one bond. Changes of conformer and of hydrogen bonds, the moves of protons away from an intermediate's centre or within the reactants' and products' complexes, and a metal's uptake of water are all taken to be fast.", "barriers_and_rates": "The barrier is the largest rise in free energy along the path, from the separate reactants, their complex, or any intermediate that is reached before that rise's top. B3LYP-D4, with estimated thermal terms, judges which minima off the path are so reached. But where such a minimum seemed deep enough to raise the barrier, and its way in lay within about 30 kJ/mol of that top, ωB97M-V at 25 °C settles it for all methods. Every method's barrier is along the path that is lowest by ωB97M-V, which needn't be its own lowest. Rates are Eyring's, with no tunnelling or recrossing. The continuum is that of pure water at 25 °C at every temperature, which is a rough stand-in for a hot or concentrated bath, and its own entropy is counted in the energy. Bringing molecules together costs a gas's entropy here, so a barrier from the separate reactants probably grows too fast with temperature, by roughly 15 kJ/mol in 100 K, and these rates give no reliable activation energy. One sort of minimum off the path doesn't count towards the barrier: one with another of the molecules on its centre, if breaking the named bond from there was found to be clearly easier than returning to the path."}, "known_errors": "These calculations missed their check against measurements, in every method. On 31 measured rates of molecules in water, ωB97M-V's barriers are 13 kJ/mol (17%) off on average, which is over a hundredfold in rate. It orders 49 of 53 clearly different pairs of molecules' rates rightly, but its differences are about as far off as the measured ones are large. Against 19 etch rates of Si, Ge and their compounds, each taken as one site's barrier, it's 27 kJ/mol (30%) off, and orders only 16 of 21 clear pairs rightly, so it doesn't predict selectivities. Its 22 activation energies are 30 kJ/mol (51%) too low on average. No molecule tested an oxidation, fluoride's attack on Si, or any bond of Si or Ge but Si–O, and nothing tested HfO₂, ZrO₂, a low-k film or any III–V compound but AlN. For Si–N bonds, ωB97M-V's barriers are 38 kJ/mol (40%) too low on average against six etch rates of silicon nitride, and they wrongly make it faster than silica in dilute HF. In our own tests, three new searches in place of the one, with an earlier and less thorough way of following them up, moved 102 barriers by 4 kJ/mol (6%) on average, 13 of them by over 10, and by at most 26. Converging and vibrating the structures again in a triple-zeta basis on every atom moved 21 smaller cases' barriers by 1.2 kJ/mol (1.4%) on average, and by at most 4. The forces leave out the grid's response. Adding it, on a finer grid, moved 34 structures' free energies by 0.3 kJ/mol on average (0.4% of a typical barrier), and by at most 3.", "separate_reactants": {"about": "The zero of every level is the cluster alone at 1 mol/L, and the etchant together with its waters at 1 mol/L, each in the continuum. That leaves out the coming together of HF and H₃PO₄ from a dilute bath, whose free energy is +3 kJ/mol by ωB97M-V at 1 mol/L, from three waters round each.", "cluster": {"centre": "Si2", "centre's_charge": 2.08, "centre's_neighbours": [{"atoms": "Si2–N5", "group": "N(Si)(Si), which leaves", "length_ang": 1.675, "bond_order": 0.83, "charge": -1.36, "hydrogen_bonds_accepted": 0}, {"atoms": "Si2–F1", "group": "F", "length_ang": 1.591, "bond_order": 0.66, "charge": -0.56, "hydrogen_bonds_accepted": 0, "angle_from_the_leaving_atom": 114}, {"atoms": "Si2–F3", "group": "F", "length_ang": 1.592, "bond_order": 0.65, "charge": -0.56, "hydrogen_bonds_accepted": 0, "angle_from_the_leaving_atom": 110}, {"atoms": "Si2–F4", "group": "F", "length_ang": 1.592, "bond_order": 0.66, "charge": -0.56, "hydrogen_bonds_accepted": 0, "angle_from_the_leaving_atom": 114}], "highest_filled_eV": -10.519, "lowest_empty_eV": 0.73}, "etchant_with_its_waters": {"molecules": "H₃PO₄ + HF + 3 H₂O", "highest_filled_eV": -11.449}}, "mechanism": "associative: the centre takes a new group, and the bond breaks afterwards", "lowest_path_found": [{"point": "the reactants' complex", "molecules": "Si₃H₆NF₃ + H₃PO₄ + HF + 3 H₂O", "free_energy_at_25_C_kJ_per_mol": {"ωB97M-V": 29.1, "PBE0-D3(BJ)": 33.3, "r²SCAN-D4": 30.4, "LC-ωPBE-D3(BJ)": 30.7, "ωB97M-V in C-PCM": 40.0}, "energy_without_thermal_terms_by_ωB97M-V_kJ_per_mol": -33.2, "centre": "Si2", "centre's_charge": 2.05, "centre's_neighbours": [{"atoms": "Si2–N5", "group": "N(Si)(Si), which leaves", "length_ang": 1.678, "bond_order": 0.83, "charge": -1.35, "hydrogen_bonds_accepted": 0}, {"atoms": "Si2–F1", "group": "F", "length_ang": 1.602, "bond_order": 0.64, "charge": -0.57, "hydrogen_bonds_accepted": 0, "angle_from_the_leaving_atom": 109}, {"atoms": "Si2–F3", "group": "F", "length_ang": 1.589, "bond_order": 0.66, "charge": -0.56, "hydrogen_bonds_accepted": 0, "angle_from_the_leaving_atom": 114}, {"atoms": "Si2–F4", "group": "F", "length_ang": 1.591, "bond_order": 0.65, "charge": -0.56, "hydrogen_bonds_accepted": 0, "angle_from_the_leaving_atom": 117}]}, {"point": "saddle 1", "what": "Between the two ends of its descents, Si2–F8 forms and H26 moves from F8 to O12.", "unstable_mode_per_cm": "186i", "that_mode_mostly_changes": ["Si2–F8", "O12–H26", "F8–H26"], "free_energy_at_25_C_kJ_per_mol": {"ωB97M-V": 31.6, "PBE0-D3(BJ)": 36.3, "r²SCAN-D4": 29.2, "LC-ωPBE-D3(BJ)": 33.5, "ωB97M-V in C-PCM": 41.9}, "energy_without_thermal_terms_by_ωB97M-V_kJ_per_mol": -27.3, "centre": "Si2", "centre's_charge": 2.02, "centre's_neighbours": [{"atoms": "Si2–N5", "group": "N(Si)(Si), which leaves", "length_ang": 1.689, "bond_order": 0.8, "charge": -1.35, "hydrogen_bonds_accepted": 0}, {"atoms": "Si2–F1", "group": "F", "length_ang": 1.63, "bond_order": 0.59, "charge": -0.59, "hydrogen_bonds_accepted": 0, "angle_from_the_leaving_atom": 102}, {"atoms": "Si2–F3", "group": "F", "length_ang": 1.598, "bond_order": 0.65, "charge": -0.57, "hydrogen_bonds_accepted": 0, "angle_from_the_leaving_atom": 119}, {"atoms": "Si2–F4", "group": "F", "length_ang": 1.602, "bond_order": 0.64, "charge": -0.57, "hydrogen_bonds_accepted": 0, "angle_from_the_leaving_atom": 121}, {"atoms": "Si2–F8", "group": "FH", "length_ang": 2.258, "bond_order": 0.17, "charge": -0.54, "hydrogen_bonds_accepted": 0, "angle_from_the_leaving_atom": 84}], "other_changing_bonds": [{"atoms": "F8–H26", "length_ang": 1.11, "bond_order": 0.43}, {"atoms": "O12–H26", "length_ang": 1.233, "bond_order": 0.39}], "other_imaginary_modes_counted_as_real_per_cm": ["20i"]}, {"point": "intermediate 1", "what": "an adduct", "molecules": "Si₃H₆NF₄⁻ + H₃PO₄ + H₃O⁺ + 2 H₂O", "free_energy_at_25_C_kJ_per_mol": {"ωB97M-V": 5.1, "PBE0-D3(BJ)": 12.3, "r²SCAN-D4": 1.6, "LC-ωPBE-D3(BJ)": 7.7, "ωB97M-V in C-PCM": 21.6}, "energy_without_thermal_terms_by_ωB97M-V_kJ_per_mol": -66.4, "centre": "Si2", "centre's_charge": 1.99, "centre's_neighbours": [{"atoms": "Si2–N5", "group": "N(Si)(Si), which leaves", "length_ang": 1.729, "bond_order": 0.75, "charge": -1.33, "hydrogen_bonds_accepted": 0}, {"atoms": "Si2–F1", "group": "F", "length_ang": 1.718, "bond_order": 0.48, "charge": -0.59, "hydrogen_bonds_accepted": 1, "angle_from_the_leaving_atom": 93}, {"atoms": "Si2–F3", "group": "F", "length_ang": 1.627, "bond_order": 0.61, "charge": -0.59, "hydrogen_bonds_accepted": 0, "angle_from_the_leaving_atom": 121}, {"atoms": "Si2–F4", "group": "F", "length_ang": 1.636, "bond_order": 0.6, "charge": -0.59, "hydrogen_bonds_accepted": 0, "angle_from_the_leaving_atom": 125}, {"atoms": "Si2–F8", "group": "F", "length_ang": 1.736, "bond_order": 0.46, "charge": -0.59, "hydrogen_bonds_accepted": 1, "angle_from_the_leaving_atom": 92}]}, {"point": "saddle 2", "what": "Between the two ends of its descents, H23 moves from O14 to O13 and H24 moves from O9 to N5.", "unstable_mode_per_cm": "911i", "that_mode_mostly_changes": ["N5–H24", "O9–H24"], "free_energy_at_25_C_kJ_per_mol": {"ωB97M-V": 29.9, "PBE0-D3(BJ)": 25.9, "r²SCAN-D4": 19.1, "LC-ωPBE-D3(BJ)": 25.3, "ωB97M-V in C-PCM": 43.0}, "energy_without_thermal_terms_by_ωB97M-V_kJ_per_mol": -30.5, "centre": "Si2", "centre's_charge": 2.02, "centre's_neighbours": [{"atoms": "Si2–N5", "group": "NH(Si)(Si), which leaves", "length_ang": 1.8, "bond_order": 0.62, "charge": -1.22, "hydrogen_bonds_accepted": 0}, {"atoms": "Si2–F1", "group": "F", "length_ang": 1.622, "bond_order": 0.62, "charge": -0.58, "hydrogen_bonds_accepted": 0, "angle_from_the_leaving_atom": 120}, {"atoms": "Si2–F3", "group": "F", "length_ang": 1.633, "bond_order": 0.6, "charge": -0.57, "hydrogen_bonds_accepted": 1, "angle_from_the_leaving_atom": 120}, {"atoms": "Si2–F4", "group": "F", "length_ang": 1.674, "bond_order": 0.53, "charge": -0.61, "hydrogen_bonds_accepted": 0, "angle_from_the_leaving_atom": 92}, {"atoms": "Si2–F8", "group": "F", "length_ang": 1.715, "bond_order": 0.48, "charge": -0.59, "hydrogen_bonds_accepted": 1, "angle_from_the_leaving_atom": 90}], "other_changing_bonds": [{"atoms": "N5–H24", "length_ang": 1.26, "bond_order": 0.44}, {"atoms": "O9–H24", "length_ang": 1.247, "bond_order": 0.37}, {"atoms": "O13–H23", "length_ang": 1.398, "bond_order": 0.26}, {"atoms": "O14–H23", "length_ang": 1.07, "bond_order": 0.57}]}, {"point": "intermediate 2", "what": "an adduct", "molecules": "Si₃H₇NF₄ + H₃PO₄ + 3 H₂O", "free_energy_at_25_C_kJ_per_mol": {"ωB97M-V": 6.2, "PBE0-D3(BJ)": 9.5, "r²SCAN-D4": 4.2, "LC-ωPBE-D3(BJ)": 4.6, "ωB97M-V in C-PCM": 15.1}, "energy_without_thermal_terms_by_ωB97M-V_kJ_per_mol": -62.7, "centre": "Si2", "centre's_charge": 2.05, "centre's_neighbours": [{"atoms": "Si2–N5", "group": "NH(Si)(Si), which leaves", "length_ang": 1.939, "bond_order": 0.47, "charge": -1.11, "hydrogen_bonds_accepted": 0}, {"atoms": "Si2–F1", "group": "F", "length_ang": 1.627, "bond_order": 0.59, "charge": -0.57, "hydrogen_bonds_accepted": 1, "angle_from_the_leaving_atom": 89}, {"atoms": "Si2–F3", "group": "F", "length_ang": 1.622, "bond_order": 0.61, "charge": -0.58, "hydrogen_bonds_accepted": 0, "angle_from_the_leaving_atom": 88}, {"atoms": "Si2–F4", "group": "F", "length_ang": 1.632, "bond_order": 0.59, "charge": -0.57, "hydrogen_bonds_accepted": 1, "angle_from_the_leaving_atom": 88}, {"atoms": "Si2–F8", "group": "F", "length_ang": 1.649, "bond_order": 0.59, "charge": -0.61, "hydrogen_bonds_accepted": 0, "angle_from_the_leaving_atom": 179}]}, {"point": "saddle 3", "what": "Between the two ends of its descents, Si2–O16 forms.", "unstable_mode_per_cm": "48i", "that_mode_mostly_changes": ["Si2–O16"], "free_energy_at_25_C_kJ_per_mol": {"ωB97M-V": 14.2, "PBE0-D3(BJ)": 21.5, "r²SCAN-D4": 13.0, "LC-ωPBE-D3(BJ)": 15.7, "ωB97M-V in C-PCM": 20.2}, "energy_without_thermal_terms_by_ωB97M-V_kJ_per_mol": -55.5, "centre": "Si2", "centre's_charge": 2.03, "centre's_neighbours": [{"atoms": "Si2–N5", "group": "NH(Si)(Si), which leaves", "length_ang": 1.942, "bond_order": 0.48, "charge": -1.11, "hydrogen_bonds_accepted": 0}, {"atoms": "Si2–F1", "group": "F", "length_ang": 1.643, "bond_order": 0.57, "charge": -0.58, "hydrogen_bonds_accepted": 1, "angle_from_the_leaving_atom": 87}, {"atoms": "Si2–F3", "group": "F", "length_ang": 1.621, "bond_order": 0.6, "charge": -0.58, "hydrogen_bonds_accepted": 0, "angle_from_the_leaving_atom": 91}, {"atoms": "Si2–F4", "group": "F", "length_ang": 1.632, "bond_order": 0.59, "charge": -0.57, "hydrogen_bonds_accepted": 0, "angle_from_the_leaving_atom": 88}, {"atoms": "Si2–F8", "group": "F", "length_ang": 1.649, "bond_order": 0.59, "charge": -0.61, "hydrogen_bonds_accepted": 0, "angle_from_the_leaving_atom": 173}, {"atoms": "Si2–O16", "group": "OH₂", "length_ang": 2.988, "bond_order": 0.05, "charge": -0.71, "hydrogen_bonds_accepted": 1, "angle_from_the_leaving_atom": 94}]}, {"point": "intermediate 3", "what": "an adduct", "molecules": "Si₃H₉NOF₄ + H₃PO₄ + 2 H₂O", "free_energy_at_25_C_kJ_per_mol": {"ωB97M-V": -24.4, "PBE0-D3(BJ)": -10.6, "r²SCAN-D4": -23.8, "LC-ωPBE-D3(BJ)": -21.4, "ωB97M-V in C-PCM": -17.3}, "energy_without_thermal_terms_by_ωB97M-V_kJ_per_mol": -107.0, "centre": "Si2", "centre's_charge": 1.96, "centre's_neighbours": [{"atoms": "Si2–N5", "group": "NH(Si)(Si), which leaves", "length_ang": 1.98, "bond_order": 0.43, "charge": -1.09, "hydrogen_bonds_accepted": 0}, {"atoms": "Si2–F1", "group": "F", "length_ang": 1.702, "bond_order": 0.49, "charge": -0.6, "hydrogen_bonds_accepted": 1, "angle_from_the_leaving_atom": 87}, {"atoms": "Si2–F3", "group": "F", "length_ang": 1.685, "bond_order": 0.53, "charge": -0.59, "hydrogen_bonds_accepted": 1, "angle_from_the_leaving_atom": 178}, {"atoms": "Si2–F4", "group": "F", "length_ang": 1.672, "bond_order": 0.53, "charge": -0.61, "hydrogen_bonds_accepted": 0, "angle_from_the_leaving_atom": 89}, {"atoms": "Si2–F8", "group": "F", "length_ang": 1.674, "bond_order": 0.52, "charge": -0.61, "hydrogen_bonds_accepted": 0, "angle_from_the_leaving_atom": 89}, {"atoms": "Si2–O16", "group": "OH₂", "length_ang": 1.834, "bond_order": 0.45, "charge": -0.71, "hydrogen_bonds_accepted": 0, "angle_from_the_leaving_atom": 87}]}, {"point": "saddle 4", "what": "Between the two ends of its descents, Si2–N5 breaks.", "unstable_mode_per_cm": "42i", "that_mode_mostly_changes": ["Si2–N5"], "free_energy_at_25_C_kJ_per_mol": {"ωB97M-V": -9.6, "PBE0-D3(BJ)": -0.9, "r²SCAN-D4": -13.4, "LC-ωPBE-D3(BJ)": -7.0, "ωB97M-V in C-PCM": 3.8}, "energy_without_thermal_terms_by_ωB97M-V_kJ_per_mol": -76.5, "centre": "Si2", "centre's_charge": 2.07, "centre's_neighbours": [{"atoms": "Si2–N5", "group": "NH(Si)(Si), which leaves", "length_ang": 3.284, "bond_order": 0, "charge": -1.17, "hydrogen_bonds_accepted": 0}, {"atoms": "Si2–F1", "group": "F", "length_ang": 1.685, "bond_order": 0.52, "charge": -0.6, "hydrogen_bonds_accepted": 1, "angle_from_the_leaving_atom": 90}, {"atoms": "Si2–F3", "group": "F", "length_ang": 1.616, "bond_order": 0.61, "charge": -0.59, "hydrogen_bonds_accepted": 0, "angle_from_the_leaving_atom": 175}, {"atoms": "Si2–F4", "group": "F", "length_ang": 1.63, "bond_order": 0.61, "charge": -0.59, "hydrogen_bonds_accepted": 0, "angle_from_the_leaving_atom": 70}, {"atoms": "Si2–F8", "group": "F", "length_ang": 1.655, "bond_order": 0.56, "charge": -0.62, "hydrogen_bonds_accepted": 0, "angle_from_the_leaving_atom": 78}, {"atoms": "Si2–O16", "group": "OH₂", "length_ang": 1.732, "bond_order": 0.56, "charge": -0.72, "hydrogen_bonds_accepted": 0, "angle_from_the_leaving_atom": 72}]}, {"point": "the products' complex", "molecules": "SiHOF₄⁻ + H₃PO₄ + Si₂H₈N⁺ + 2 H₂O", "free_energy_at_25_C_kJ_per_mol": {"ωB97M-V": -33.8, "PBE0-D3(BJ)": -30.6, "r²SCAN-D4": -37.5, "LC-ωPBE-D3(BJ)": -35.3, "ωB97M-V in C-PCM": -28.7}, "energy_without_thermal_terms_by_ωB97M-V_kJ_per_mol": -99.9, "centre": "Si2", "centre's_charge": 2.05, "centre's_neighbours": [{"atoms": "Si2–N5", "group": "NH₂(Si)(Si), which leaves", "length_ang": 3.849, "bond_order": 0, "charge": -0.96, "hydrogen_bonds_accepted": 0}, {"atoms": "Si2–F1", "group": "F", "length_ang": 1.628, "bond_order": 0.61, "charge": -0.6, "hydrogen_bonds_accepted": 0}, {"atoms": "Si2–F3", "group": "F", "length_ang": 1.628, "bond_order": 0.61, "charge": -0.6, "hydrogen_bonds_accepted": 0}, {"atoms": "Si2–F4", "group": "F", "length_ang": 1.711, "bond_order": 0.48, "charge": -0.6, "hydrogen_bonds_accepted": 1}, {"atoms": "Si2–F8", "group": "F", "length_ang": 1.68, "bond_order": 0.54, "charge": -0.64, "hydrogen_bonds_accepted": 0}, {"atoms": "Si2–O16", "group": "OH", "length_ang": 1.675, "bond_order": 0.67, "charge": -0.87, "hydrogen_bonds_accepted": 2}], "imaginary_modes_counted_as_real_per_cm": ["4i"]}], "barrier": {"at_25_C_kJ_per_mol": {"ωB97M-V": 31.6, "PBE0-D3(BJ)": 36.3, "r²SCAN-D4": 30.4, "LC-ωPBE-D3(BJ)": 33.5, "ωB97M-V in C-PCM": 43.0}, "range_over_the_methods_kJ_per_mol": 12.6, "that_range_as_percent_of_ωB97M-V's_barrier": 40, "by_ωB97M-V_it_runs": "from the separate reactants to saddle 1", "its_parts_by_ωB97M-V_kJ_per_mol": {"energy_in_a_vacuum": 16.7, "the_continuum": -44.0, "zero_point_energy": 0.6, "thermal_enthalpy": -0.6, "minus_T_times_entropy": 58.8}, "the_same_rise_by_the_structures'_B3LYP-D4_kJ_per_mol": 37.1, "the_same_rise_in_repeats_kJ_per_mol": {"ωB97M-V/def2-QZVPPD": 34.9, "ωB97M-V by Psi4": 32.5}}, "rates": [{"celsius": 25, "barrier_by_ωB97M-V_kJ_per_mol": 31.6, "log10_of_the_rate_per_second_with_1_mol_per_L_of_etchant_with_its_parts_together": {"ωB97M-V": 7.2, "PBE0-D3(BJ)": 6.4, "r²SCAN-D4": 7.5, "LC-ωPBE-D3(BJ)": 6.9, "ωB97M-V in C-PCM": 5.3}}, {"celsius": 80, "barrier_by_ωB97M-V_kJ_per_mol": 42.9, "log10_of_the_rate_per_second_with_1_mol_per_L_of_etchant_with_its_parts_together": {"ωB97M-V": 6.5, "PBE0-D3(BJ)": 5.8, "r²SCAN-D4": 6.8, "LC-ωPBE-D3(BJ)": 6.2, "ωB97M-V in C-PCM": 4.8}}, {"celsius": 160, "barrier_by_ωB97M-V_kJ_per_mol": 59.2, "log10_of_the_rate_per_second_with_1_mol_per_L_of_etchant_with_its_parts_together": {"ωB97M-V": 5.8, "PBE0-D3(BJ)": 5.3, "r²SCAN-D4": 6.1, "LC-ωPBE-D3(BJ)": 5.6, "ωB97M-V in C-PCM": 4.3}}], "another_path": {"mechanism": "associative: the centre takes a new group, and the bond breaks afterwards", "points": ["the reactants' complex", {"point": "saddle 5", "what": "Between the two ends of its descents, Si2–O13 forms.", "unstable_mode_per_cm": "84i", "that_mode_mostly_changes": ["Si2–O13"], "free_energy_at_25_C_kJ_per_mol": {"ωB97M-V": 31.3, "PBE0-D3(BJ)": 35.8, "r²SCAN-D4": 32.4, "LC-ωPBE-D3(BJ)": 30.4, "ωB97M-V in C-PCM": 42.1}, "energy_without_thermal_terms_by_ωB97M-V_kJ_per_mol": -28.0, "centre": "Si2", "centre's_charge": 2.01, "centre's_neighbours": [{"atoms": "Si2–N5", "group": "N(Si)(Si), which leaves", "length_ang": 1.687, "bond_order": 0.81, "charge": -1.34, "hydrogen_bonds_accepted": 0}, {"atoms": "Si2–F1", "group": "F", "length_ang": 1.604, "bond_order": 0.63, "charge": -0.56, "hydrogen_bonds_accepted": 0, "angle_from_the_leaving_atom": 121}, {"atoms": "Si2–F3", "group": "F", "length_ang": 1.595, "bond_order": 0.65, "charge": -0.56, "hydrogen_bonds_accepted": 0, "angle_from_the_leaving_atom": 118}, {"atoms": "Si2–F4", "group": "F", "length_ang": 1.624, "bond_order": 0.6, "charge": -0.59, "hydrogen_bonds_accepted": 0, "angle_from_the_leaving_atom": 103}, {"atoms": "Si2–O13", "group": "O(P)", "length_ang": 2.41, "bond_order": 0.16, "charge": -0.98, "hydrogen_bonds_accepted": 1, "angle_from_the_leaving_atom": 83}], "other_imaginary_modes_counted_as_real_per_cm": ["7i"]}, {"point": "intermediate 4", "what": "an adduct", "molecules": "Si₃H₉PNO₄F₃ + HF + 3 H₂O", "free_energy_at_25_C_kJ_per_mol": {"ωB97M-V": 18.2, "PBE0-D3(BJ)": 17.8, "r²SCAN-D4": 12.8, "LC-ωPBE-D3(BJ)": 13.4, "ωB97M-V in C-PCM": 29.1}, "energy_without_thermal_terms_by_ωB97M-V_kJ_per_mol": -51.6, "centre": "Si2", "centre's_charge": 1.96, "centre's_neighbours": [{"atoms": "Si2–N5", "group": "N(Si)(Si), which leaves", "length_ang": 1.727, "bond_order": 0.76, "charge": -1.33, "hydrogen_bonds_accepted": 0}, {"atoms": "Si2–F1", "group": "F", "length_ang": 1.712, "bond_order": 0.48, "charge": -0.6, "hydrogen_bonds_accepted": 1, "angle_from_the_leaving_atom": 92}, {"atoms": "Si2–F3", "group": "F", "length_ang": 1.725, "bond_order": 0.47, "charge": -0.59, "hydrogen_bonds_accepted": 1, "angle_from_the_leaving_atom": 92}, {"atoms": "Si2–F4", "group": "F", "length_ang": 1.629, "bond_order": 0.61, "charge": -0.59, "hydrogen_bonds_accepted": 0, "angle_from_the_leaving_atom": 123}, {"atoms": "Si2–O13", "group": "O(P)", "length_ang": 1.704, "bond_order": 0.59, "charge": -0.95, "hydrogen_bonds_accepted": 0, "angle_from_the_leaving_atom": 123}]}, {"point": "saddle 6", "what": "Between the two ends of its descents, H31 moves from O14 to N5.", "unstable_mode_per_cm": "959i", "that_mode_mostly_changes": ["O14–H31", "N5–H31"], "free_energy_at_25_C_kJ_per_mol": {"ωB97M-V": 53.6, "PBE0-D3(BJ)": 50.1, "r²SCAN-D4": 45.8, "LC-ωPBE-D3(BJ)": 45.7, "ωB97M-V in C-PCM": 61.5}, "energy_without_thermal_terms_by_ωB97M-V_kJ_per_mol": -6.2, "centre": "Si2", "centre's_charge": 1.98, "centre's_neighbours": [{"atoms": "Si2–N5", "group": "NH(Si)(Si), which leaves", "length_ang": 1.805, "bond_order": 0.62, "charge": -1.21, "hydrogen_bonds_accepted": 0}, {"atoms": "Si2–F1", "group": "F", "length_ang": 1.624, "bond_order": 0.63, "charge": -0.58, "hydrogen_bonds_accepted": 0, "angle_from_the_leaving_atom": 122}, {"atoms": "Si2–F3", "group": "F", "length_ang": 1.717, "bond_order": 0.48, "charge": -0.6, "hydrogen_bonds_accepted": 1, "angle_from_the_leaving_atom": 89}, {"atoms": "Si2–F4", "group": "F", "length_ang": 1.673, "bond_order": 0.53, "charge": -0.61, "hydrogen_bonds_accepted": 0, "angle_from_the_leaving_atom": 92}, {"atoms": "Si2–O13", "group": "O(P)", "length_ang": 1.678, "bond_order": 0.64, "charge": -0.96, "hydrogen_bonds_accepted": 0, "angle_from_the_leaving_atom": 118}], "other_changing_bonds": [{"atoms": "N5–H31", "length_ang": 1.259, "bond_order": 0.46}, {"atoms": "O14–H31", "length_ang": 1.273, "bond_order": 0.37}]}, {"point": "intermediate 5", "what": "an adduct", "molecules": "Si₃H₉PNO₄F₃ + HF + 3 H₂O", "free_energy_at_25_C_kJ_per_mol": {"ωB97M-V": 20.6, "PBE0-D3(BJ)": 20.5, "r²SCAN-D4": 16.6, "LC-ωPBE-D3(BJ)": 14.3, "ωB97M-V in C-PCM": 30.0}, "energy_without_thermal_terms_by_ωB97M-V_kJ_per_mol": -48.8, "centre": "Si2", "centre's_charge": 2.0, "centre's_neighbours": [{"atoms": "Si2–N5", "group": "NH(Si)(Si), which leaves", "length_ang": 1.962, "bond_order": 0.46, "charge": -1.11, "hydrogen_bonds_accepted": 0}, {"atoms": "Si2–F1", "group": "F", "length_ang": 1.622, "bond_order": 0.61, "charge": -0.57, "hydrogen_bonds_accepted": 0, "angle_from_the_leaving_atom": 88}, {"atoms": "Si2–F3", "group": "F", "length_ang": 1.624, "bond_order": 0.61, "charge": -0.57, "hydrogen_bonds_accepted": 0, "angle_from_the_leaving_atom": 87}, {"atoms": "Si2–F4", "group": "F", "length_ang": 1.672, "bond_order": 0.56, "charge": -0.59, "hydrogen_bonds_accepted": 1, "angle_from_the_leaving_atom": 178}, {"atoms": "Si2–O12", "group": "O(P)", "length_ang": 1.648, "bond_order": 0.66, "charge": -0.98, "hydrogen_bonds_accepted": 0, "angle_from_the_leaving_atom": 88}]}, {"point": "saddle 7", "what": "Between the two ends of its descents, Si2–F8 forms and H27 moves from F8 to O11.", "unstable_mode_per_cm": "74i", "that_mode_mostly_changes": ["Si2–F8"], "free_energy_at_25_C_kJ_per_mol": {"ωB97M-V": 37.5, "PBE0-D3(BJ)": 43.7, "r²SCAN-D4": 34.5, "LC-ωPBE-D3(BJ)": 36.2, "ωB97M-V in C-PCM": 43.8}, "energy_without_thermal_terms_by_ωB97M-V_kJ_per_mol": -33.7, "centre": "Si2", "centre's_charge": 1.98, "centre's_neighbours": [{"atoms": "Si2–N5", "group": "NH(Si)(Si), which leaves", "length_ang": 1.941, "bond_order": 0.49, "charge": -1.09, "hydrogen_bonds_accepted": 0}, {"atoms": "Si2–F1", "group": "F", "length_ang": 1.64, "bond_order": 0.58, "charge": -0.58, "hydrogen_bonds_accepted": 0, "angle_from_the_leaving_atom": 87}, {"atoms": "Si2–F3", "group": "F", "length_ang": 1.619, "bond_order": 0.59, "charge": -0.58, "hydrogen_bonds_accepted": 0, "angle_from_the_leaving_atom": 95}, {"atoms": "Si2–F4", "group": "F", "length_ang": 1.664, "bond_order": 0.57, "charge": -0.59, "hydrogen_bonds_accepted": 1, "angle_from_the_leaving_atom": 167}, {"atoms": "Si2–F8", "group": "FH", "length_ang": 2.731, "bond_order": 0.07, "charge": -0.54, "hydrogen_bonds_accepted": 1, "angle_from_the_leaving_atom": 85}, {"atoms": "Si2–O12", "group": "O(P)", "length_ang": 1.689, "bond_order": 0.61, "charge": -0.97, "hydrogen_bonds_accepted": 0, "angle_from_the_leaving_atom": 86}], "other_changing_bonds": [{"atoms": "F8–H27", "length_ang": 1.043, "bond_order": 0.51}, {"atoms": "O11–H27", "length_ang": 1.34, "bond_order": 0.3}]}, {"point": "intermediate 6", "what": "an adduct", "molecules": "Si₃H₉PNO₄F₄⁻ + H₃O⁺ + 2 H₂O", "free_energy_at_25_C_kJ_per_mol": {"ωB97M-V": -33.6, "PBE0-D3(BJ)": -22.6, "r²SCAN-D4": -33.8, "LC-ωPBE-D3(BJ)": -35.7, "ωB97M-V in C-PCM": -19.6}, "energy_without_thermal_terms_by_ωB97M-V_kJ_per_mol": -110.6, "centre": "Si2", "centre's_charge": 1.94, "centre's_neighbours": [{"atoms": "Si2–N5", "group": "NH(Si)(Si), which leaves", "length_ang": 1.97, "bond_order": 0.44, "charge": -1.09, "hydrogen_bonds_accepted": 0}, {"atoms": "Si2–F1", "group": "F", "length_ang": 1.709, "bond_order": 0.49, "charge": -0.61, "hydrogen_bonds_accepted": 1, "angle_from_the_leaving_atom": 88}, {"atoms": "Si2–F3", "group": "F", "length_ang": 1.685, "bond_order": 0.52, "charge": -0.62, "hydrogen_bonds_accepted": 0, "angle_from_the_leaving_atom": 89}, {"atoms": "Si2–F4", "group": "F", "length_ang": 1.681, "bond_order": 0.51, "charge": -0.62, "hydrogen_bonds_accepted": 0, "angle_from_the_leaving_atom": 89}, {"atoms": "Si2–F8", "group": "F", "length_ang": 1.697, "bond_order": 0.51, "charge": -0.59, "hydrogen_bonds_accepted": 1, "angle_from_the_leaving_atom": 179}, {"atoms": "Si2–O12", "group": "O(P)", "length_ang": 1.785, "bond_order": 0.49, "charge": -0.97, "hydrogen_bonds_accepted": 0, "angle_from_the_leaving_atom": 88}]}, {"point": "saddle 8", "what": "Between the two ends of its descents, Si2–O12 breaks and H27 moves from O16 to O12.", "unstable_mode_per_cm": "42i", "that_mode_mostly_changes": ["Si2–O12"], "free_energy_at_25_C_kJ_per_mol": {"ωB97M-V": 9.3, "PBE0-D3(BJ)": 18.6, "r²SCAN-D4": 9.0, "LC-ωPBE-D3(BJ)": 11.6, "ωB97M-V in C-PCM": 18.7}, "energy_without_thermal_terms_by_ωB97M-V_kJ_per_mol": -57.0, "centre": "Si2", "centre's_charge": 2.03, "centre's_neighbours": [{"atoms": "Si2–N5", "group": "NH(Si)(Si), which leaves", "length_ang": 1.932, "bond_order": 0.48, "charge": -1.11, "hydrogen_bonds_accepted": 0}, {"atoms": "Si2–F1", "group": "F", "length_ang": 1.634, "bond_order": 0.59, "charge": -0.58, "hydrogen_bonds_accepted": 0, "angle_from_the_leaving_atom": 86}, {"atoms": "Si2–F3", "group": "F", "length_ang": 1.632, "bond_order": 0.59, "charge": -0.58, "hydrogen_bonds_accepted": 0, "angle_from_the_leaving_atom": 88}, {"atoms": "Si2–F4", "group": "F", "length_ang": 1.663, "bond_order": 0.57, "charge": -0.6, "hydrogen_bonds_accepted": 1, "angle_from_the_leaving_atom": 171}, {"atoms": "Si2–F8", "group": "F", "length_ang": 1.616, "bond_order": 0.6, "charge": -0.58, "hydrogen_bonds_accepted": 0, "angle_from_the_leaving_atom": 93}, {"atoms": "Si2–O12", "group": "OH(P)", "length_ang": 3.086, "bond_order": 0.04, "charge": -0.87, "hydrogen_bonds_accepted": 0, "angle_from_the_leaving_atom": 81}], "other_imaginary_modes_counted_as_real_per_cm": ["21i"]}, "intermediate 2", "saddle 3", "intermediate 3", "saddle 4", "the products' complex"], "barrier_at_25_C_kJ_per_mol": {"ωB97M-V": 53.6, "PBE0-D3(BJ)": 50.1, "r²SCAN-D4": 46.8, "LC-ωPBE-D3(BJ)": 51.4, "ωB97M-V in C-PCM": 61.5}}, "other_minima": [{"point": "intermediate 7", "what": "an adduct", "molecules": "Si₃H₁₁PNO₅F₃ + HF + 2 H₂O", "free_energy_at_25_C_kJ_per_mol": {"ωB97M-V": -7.8, "PBE0-D3(BJ)": 1.5, "r²SCAN-D4": -5.8, "LC-ωPBE-D3(BJ)": -12.3, "ωB97M-V in C-PCM": 1.7}, "energy_without_thermal_terms_by_ωB97M-V_kJ_per_mol": -88.8, "centre": "Si2", "centre's_charge": 1.93, "centre's_neighbours": [{"atoms": "Si2–N5", "group": "NH(Si)(Si), which leaves", "length_ang": 1.966, "bond_order": 0.45, "charge": -1.09, "hydrogen_bonds_accepted": 0}, {"atoms": "Si2–F1", "group": "F", "length_ang": 1.67, "bond_order": 0.54, "charge": -0.62, "hydrogen_bonds_accepted": 0, "angle_from_the_leaving_atom": 88}, {"atoms": "Si2–F3", "group": "F", "length_ang": 1.687, "bond_order": 0.51, "charge": -0.58, "hydrogen_bonds_accepted": 1, "angle_from_the_leaving_atom": 90}, {"atoms": "Si2–F4", "group": "F", "length_ang": 1.662, "bond_order": 0.56, "charge": -0.62, "hydrogen_bonds_accepted": 0, "angle_from_the_leaving_atom": 177}, {"atoms": "Si2–O13", "group": "O(P)", "length_ang": 1.75, "bond_order": 0.51, "charge": -0.97, "hydrogen_bonds_accepted": 0, "angle_from_the_leaving_atom": 86}, {"atoms": "Si2–O16", "group": "OH₂", "length_ang": 1.887, "bond_order": 0.4, "charge": -0.68, "hydrogen_bonds_accepted": 0, "angle_from_the_leaving_atom": 87}]}], "net_reaction": {"about": "That bond's reaction with the neutral reagent, between separate molecules in the continuum with no explicit water, each at 1 mol/L but for water, which is pure. Against eight measured equilibria, ωB97M-V's net reactions are 28 kJ/mol (109%) too favourable for the four in which HF replaces a borate's OH, and 6 (47%) off on average for the rest. Against the NBS tables (Wagman et al., J. Phys. Chem. Ref. Data 11, Suppl. 2, 1982), ωB97M-V in SMD hydrates a lone HF 14 kJ/mol (43%) too weakly, and a water 4 kJ/mol (16%) too strongly, which by itself makes the side with HF too high.", "smiles": "F + F[Si](F)(F)N([SiH3])[SiH3] >> F[Si](F)(F)F + [SiH3]N[SiH3]", "free_energy_at_25_C_kJ_per_mol": {"ωB97M-V": -50.0, "PBE0-D3(BJ)": -47.3, "r²SCAN-D4": -57.0, "LC-ωPBE-D3(BJ)": -43.2, "CCSD(T)": -53.4, "ωB97M-V in C-PCM": -51.4}, "energy_without_thermal_terms_by_ωB97M-V_kJ_per_mol": -40.1}, "other_saddles_or_held_points": {"about": "These are the structures' own B3LYP-D4 energies, with no thermal terms, above the reactants' complex. None is on the paths above.", "list": [{"between": ["intermediate 3", "an adduct"], "is_a_saddle": true, "energy_kJ_per_mol": -35.0, "changing_bonds_ang": ["O–H 1.16", "O–H 1.25"]}, {"between": ["intermediate 6", "an adduct"], "is_a_saddle": true, "energy_kJ_per_mol": -17.7, "changing_bonds_ang": ["O–H 1.06", "O–H 1.18", "O–H 1.43", "O–H 1.24"]}, {"between": ["intermediate 2", "an adduct"], "is_a_saddle": true, "energy_kJ_per_mol": -7.3, "changing_bonds_ang": ["Si–O 3.27"]}, {"between": ["intermediate 7", "intermediate 5"], "is_a_saddle": true, "energy_kJ_per_mol": 0.7, "changing_bonds_ang": ["Si–O 2.93"]}, {"between": ["an adduct", "an adduct"], "is_a_saddle": true, "energy_kJ_per_mol": 7.2, "changing_bonds_ang": ["Si–F 2.56", "F–H 1.08", "O–H 1.29"]}, {"between": ["intermediate 3", "an adduct"], "is_a_saddle": true, "energy_kJ_per_mol": 14.8, "changing_bonds_ang": ["Si–F 2.50", "F–H 1.14", "O–H 1.21"]}, {"between": ["intermediate 7", "an adduct"], "is_a_saddle": true, "energy_kJ_per_mol": 15.8, "changing_bonds_ang": ["Si–O 2.68"]}, {"between": ["an adduct", "an adduct"], "is_a_saddle": true, "energy_kJ_per_mol": 18.2, "changing_bonds_ang": ["Si–O 2.92", "O–H 1.04", "O–H 1.50"]}, {"between": ["intermediate 5", "an adduct"], "is_a_saddle": true, "energy_kJ_per_mol": 22.0, "changing_bonds_ang": ["Si–O 3.31", "F–H 1.02", "O–H 1.39"]}]}, "starts_in_the_search": 8690, "doubts": ["Some of these results are doubtful; see the notes after them."], "series": ["Si–N(SiH₃)₂, with NH₂ or F on the centre, in which what changes is the number of F groups on the centre", "SiF₃ bound to N, in which what changes is the group that leaves", "SiF₃ bound to SiH₃ through a bridge, in which what changes is the bridge", "SiF₃–N(SiH₃)₂ with each etchant"], "structures_ang": {"the separate cluster": ["F -1.927 -1.935 0.408", "Si -1.650 -0.385 0.175", "F -2.467 0.034 -1.125", "F -2.358 0.335 1.406", "N -0.030 0.000 -0.006", "Si 1.137 -0.373 1.275", "Si 0.601 0.782 -1.466", "H 1.771 0.876 1.752", "H 2.174 -1.291 0.753", "H 0.373 -1.018 2.368", "H 2.046 0.982 -1.212", "H 0.401 -0.089 -2.646", "H -0.073 2.082 -1.682"], "the reactants' complex": ["F 1.994 2.667 3.100", "Si 2.489 1.817 1.835", "F 3.995 2.268 1.604", "F 2.524 0.333 2.408", "N 1.473 2.115 0.532", "Si -0.268 2.323 0.791", "Si 2.012 2.409 -1.128", "F 3.619 0.085 -0.178", "O 0.021 -1.139 1.015", "P 0.536 -1.755 -0.333", "O -0.065 -0.927 -1.521", "O 2.024 -1.737 -0.361", "O 0.019 -3.227 -0.443", "O -2.665 -0.790 -1.388", "O -2.376 -3.533 -1.327", "O -2.577 -0.806 1.346", "H -0.639 1.658 2.058", "H -0.603 3.765 0.869", "H -0.981 1.721 -0.355", "H 1.825 1.230 -1.995", "H 3.418 2.860 -1.133", "H 1.135 3.495 -1.635", "H -2.651 -2.604 -1.506", "H -0.973 -1.050 1.147", "H -1.072 -0.811 -1.524", "H 2.945 -0.651 -0.252", "H -3.186 -0.126 -1.867", "H -2.818 -0.643 -0.426", "H -0.934 -3.368 -0.800", "H -2.393 -3.981 -2.188", "H -3.047 -1.557 1.743", "H -2.780 -0.044 1.913"], "saddle 1": ["F 2.557 2.202 3.219", "Si 2.765 1.505 1.761", "F 4.276 1.946 1.485", "F 2.663 -0.018 2.246", "N 1.536 2.208 0.841", "Si 0.038 2.684 1.635", "Si 1.657 2.541 -0.882", "F 3.223 0.400 -0.154", "O -0.113 -0.799 0.572", "P 0.489 -1.710 -0.544", "O -0.152 -1.330 -1.917", "O 1.980 -1.536 -0.592", "O 0.190 -3.205 -0.230", "O -2.736 -1.529 -1.868", "O -2.196 -3.980 -0.723", "O -2.641 -0.128 0.477", "H -0.235 1.766 2.763", "H 0.100 4.079 2.134", "H -1.052 2.578 0.637", "H 1.158 1.431 -1.721", "H 3.039 2.907 -1.256", "H 0.780 3.717 -1.116", "H -2.553 -3.211 -1.224", "H -1.094 -0.557 0.534", "H -1.167 -1.392 -1.979", "H 2.612 -0.503 -0.356", "H -3.295 -1.227 -2.600", "H -2.931 -0.950 -1.093", "H -0.765 -3.548 -0.420", "H -2.223 -4.730 -1.339", "H -3.160 -0.451 1.231", "H -2.747 0.838 0.482"], "intermediate 1": ["F 1.324 0.157 -2.278", "Si 1.853 0.499 -0.680", "F 3.401 0.501 -1.182", "F 1.291 -0.971 -0.234", "N 0.948 1.971 -0.611", "Si 1.090 3.017 0.793", "Si -0.017 2.465 -1.990", "F 2.398 0.694 0.957", "O -0.930 -1.123 4.004", "P -0.353 -1.091 2.532", "O -1.100 -0.192 1.605", "O 1.093 -0.581 2.857", "O -0.310 -2.577 2.089", "O -2.339 -0.530 -0.518", "O -0.390 -3.482 -0.269", "O -0.787 -1.575 -2.249", "H 0.538 2.408 2.024", "H 2.492 3.432 1.042", "H 0.307 4.244 0.511", "H -1.084 1.489 -2.311", "H 0.801 2.708 -3.203", "H -0.680 3.743 -1.635", "H -1.129 -4.105 -0.347", "H -1.805 -1.539 4.093", "H -1.790 -0.416 0.376", "H 1.579 -0.113 2.130", "H -1.726 -0.914 -1.253", "H -2.629 0.353 -0.808", "H -0.358 -2.857 1.091", "H -0.501 -2.846 -1.013", "H -1.176 -1.771 -3.116", "H -0.008 -0.999 -2.408"], "saddle 2": ["F -0.597 -2.750 2.532", "Si -0.765 -1.344 1.741", "F -0.069 0.006 2.340", "F -2.165 -1.004 2.594", "N -1.633 -1.283 0.165", "Si -1.069 -2.497 -1.057", "Si -3.433 -1.062 0.227", "F 0.697 -1.679 0.910", "O -1.184 1.036 -0.639", "P -0.166 1.731 -1.534", "O 0.425 2.962 -0.752", "O -0.903 2.395 -2.777", "O 0.901 0.846 -2.120", "O 2.425 -0.460 -0.685", "O 3.890 1.221 0.671", "O 1.461 2.316 1.524", "H -2.227 -2.751 -1.940", "H -0.693 -3.744 -0.364", "H 0.049 -1.932 -1.831", "H -4.056 -2.242 0.860", "H -3.858 -0.971 -1.186", "H -3.760 0.197 0.915", "H 1.775 0.116 -1.309", "H -1.311 -0.156 -0.297", "H 0.829 2.725 0.159", "H -1.676 2.941 -2.551", "H 3.024 0.175 -0.170", "H 1.842 -0.919 -0.030", "H 4.492 0.809 1.313", "H 4.446 1.805 0.130", "H 2.352 1.962 1.310", "H 0.958 1.549 1.851"], "intermediate 2": ["F -1.041 0.978 -2.083", "Si -2.317 1.158 -1.089", "F -2.814 2.644 -0.670", "F -2.963 -0.181 -0.417", "N -1.082 1.225 0.404", "Si -0.082 2.743 0.476", "Si -1.820 0.810 2.019", "F -3.380 1.094 -2.348", "O 0.237 -2.280 -2.103", "P 1.182 -1.396 -1.233", "O 2.503 -2.203 -1.111", "O 0.565 -0.975 0.060", "O 1.597 -0.153 -2.133", "O 2.208 -0.330 2.173", "O 4.173 -1.350 0.607", "O -2.073 -2.866 -1.154", "H -0.839 3.717 1.287", "H 1.190 2.379 1.129", "H 0.132 3.223 -0.902", "H -0.934 1.410 3.040", "H -3.162 1.420 2.066", "H -1.853 -0.657 2.140", "H 2.221 0.635 2.268", "H -0.674 -2.517 -1.694", "H 3.209 -1.845 -0.441", "H -0.414 0.429 0.227", "H 0.867 0.477 -2.284", "H 1.554 -0.505 1.456", "H 3.567 -0.902 1.256", "H 4.745 -0.650 0.256", "H -2.017 -3.474 -0.400", "H -2.485 -2.058 -0.799"], "saddle 3": ["F -1.074 0.950 -2.072", "Si -2.369 1.168 -1.086", "F -2.641 2.749 -0.854", "F -3.377 0.284 -0.155", "N -1.108 1.131 0.390", "Si -0.009 2.584 0.459", "Si -1.824 0.765 2.023", "F -3.385 1.017 -2.376", "O 0.361 -2.586 -1.719", "P 1.262 -1.500 -1.041", "O 2.647 -2.182 -0.956", "O 0.692 -0.985 0.240", "O 1.469 -0.319 -2.089", "O 2.321 -0.371 2.358", "O 4.282 -1.271 0.736", "O -2.087 -1.748 -1.676", "H -0.704 3.593 1.285", "H 1.239 2.139 1.107", "H 0.240 3.068 -0.909", "H -0.761 1.104 2.996", "H -2.991 1.641 2.227", "H -2.142 -0.671 2.090", "H 1.655 -0.584 1.663", "H -0.624 -2.330 -1.732", "H 3.341 -1.784 -0.284", "H -0.464 0.315 0.222", "H 0.673 0.237 -2.211", "H 2.126 -0.975 3.091", "H 3.669 -0.892 1.424", "H 4.796 -0.521 0.398", "H -2.559 -1.827 -2.521", "H -2.654 -2.197 -1.028"], "intermediate 3": ["F 0.809 -1.394 -0.653", "Si -0.722 -0.675 -0.843", "F -1.312 -1.506 0.498", "F -1.224 -1.870 -1.899", "N 0.043 0.307 -2.383", "Si -0.900 1.791 -2.856", "Si 0.449 -0.758 -3.803", "F -2.141 0.196 -1.015", "O 1.987 -2.189 1.593", "P 2.067 -0.929 2.534", "O 3.478 -1.152 3.202", "O 1.048 -1.093 3.701", "O 1.918 0.346 1.776", "O -1.712 1.954 1.874", "O -1.356 -0.570 3.079", "O -0.107 0.695 0.209", "H -2.156 1.355 -3.489", "H -1.094 2.650 -1.678", "H -0.056 2.488 -3.854", "H 1.356 0.047 -4.652", "H -0.804 -1.028 -4.530", "H 1.135 -1.976 -3.346", "H -1.355 2.797 2.197", "H 1.563 -2.000 0.719", "H -0.773 1.205 0.760", "H 0.062 -0.844 3.473", "H 3.677 -0.574 3.960", "H -2.623 2.147 1.597", "H -1.427 -1.008 2.206", "H -1.485 0.379 2.861", "H 0.708 0.550 0.793", "H 0.946 0.659 -2.031"], "saddle 4": ["F -1.163 -2.382 0.482", "Si -2.232 -1.235 -0.137", "F -3.537 -1.876 0.568", "F -2.052 -1.903 -1.613", "N 0.230 0.230 -1.743", "Si -0.631 1.335 -2.763", "Si 1.173 -1.115 -2.291", "F -3.000 0.072 -0.800", "O 2.255 -0.232 0.982", "P 1.613 -1.169 2.035", "O 2.763 -1.397 3.088", "O 1.432 -2.583 1.361", "O 0.339 -0.650 2.617", "O -1.279 2.424 0.966", "O 1.521 2.190 0.914", "O -1.480 -0.125 0.961", "H -1.613 0.600 -3.596", "H -1.322 2.336 -1.918", "H 0.265 2.073 -3.697", "H 2.627 -0.807 -2.357", "H 0.700 -1.424 -3.665", "H 1.005 -2.309 -1.433", "H -1.661 2.835 1.759", "H 1.950 0.763 0.990", "H -1.525 0.891 0.895", "H 0.558 -2.684 0.920", "H 2.554 -2.007 3.818", "H -1.637 2.923 0.213", "H 1.883 2.709 1.650", "H 0.544 2.306 0.963", "H -0.756 -0.385 1.656", "H 0.479 0.597 -0.824"], "the products' complex": ["F -2.646 -2.082 -2.361", "Si -2.646 -1.274 -0.947", "F -3.067 -2.111 0.384", "F -1.018 -1.742 -0.705", "N 0.636 0.711 -1.279", "Si 1.062 -0.407 -2.658", "Si 0.964 2.494 -1.454", "F -4.239 -0.800 -1.193", "O 2.108 -0.127 0.841", "P 1.750 0.183 2.254", "O 1.039 -1.014 2.968", "O 2.995 0.568 3.156", "O 0.884 1.464 2.450", "O 0.116 -2.887 1.494", "O -1.567 1.297 1.757", "O -2.126 0.314 -0.833", "H -0.161 -0.562 -3.465", "H 2.125 0.289 -3.412", "H 1.546 -1.668 -2.073", "H 2.431 2.642 -1.433", "H 0.382 2.897 -2.749", "H 0.307 3.153 -0.311", "H -1.711 0.955 0.847", "H -2.004 2.163 1.775", "H 0.687 -1.764 2.358", "H 0.827 -3.461 1.168", "H 3.730 -0.068 3.124", "H -0.095 1.402 2.142", "H -2.788 0.986 -1.060", "H 1.156 0.371 -0.416", "H -0.297 -2.504 0.690", "H -0.380 0.581 -1.059"], "saddle 5": ["F -2.135 -0.987 -0.509", "Si -0.997 -0.727 -1.608", "F -0.050 -2.000 -1.768", "F -1.930 -0.905 -2.926", "N -0.324 0.807 -1.815", "Si 1.327 1.233 -1.372", "Si -1.247 2.053 -2.656", "F 3.356 -1.113 2.320", "O -0.613 -1.533 2.639", "P -0.090 -0.313 1.821", "O 1.115 0.270 2.644", "O -1.204 0.765 1.921", "O 0.304 -0.685 0.420", "O 2.529 -2.209 0.357", "O -0.935 3.207 1.185", "O -2.032 -3.279 1.386", "H 1.430 1.883 -0.048", "H 1.746 2.232 -2.390", "H 2.226 0.066 -1.466", "H -1.010 2.023 -4.119", "H -2.687 1.853 -2.379", "H -0.812 3.364 -2.121", "H 3.064 -1.614 1.453", "H -1.160 -2.230 2.128", "H 1.977 -0.222 2.562", "H -2.364 -2.830 0.591", "H 1.675 -1.712 0.247", "H 3.059 -1.999 -0.429", "H -1.040 1.710 1.568", "H -1.601 3.481 0.535", "H -0.081 3.425 0.778", "H -1.495 -4.016 1.052"], "intermediate 4": ["F -1.921 -1.144 -1.003", "Si -0.215 -1.115 -1.154", "F 1.505 -1.197 -1.253", "F -0.291 -2.480 -2.040", "N -0.239 0.465 -1.850", "Si 1.150 1.061 -2.737", "Si -1.687 1.447 -1.748", "F 2.921 -1.351 2.638", "O -1.938 -1.698 2.253", "P -0.590 -1.048 1.920", "O 0.374 -1.685 2.957", "O -0.713 0.477 2.067", "O -0.054 -1.392 0.519", "O 2.996 -0.025 0.630", "O 1.153 1.934 1.307", "O -3.921 -1.061 0.866", "H 2.257 1.503 -1.855", "H 0.702 2.235 -3.525", "H 1.665 0.049 -3.689", "H -1.305 2.835 -2.109", "H -2.752 1.013 -2.685", "H -2.234 1.476 -0.373", "H 3.003 -0.797 1.778", "H -2.796 -1.399 1.723", "H 1.358 -1.545 2.835", "H -4.253 -0.168 1.054", "H 2.532 -0.497 -0.102", "H 3.884 0.196 0.306", "H 0.076 1.103 1.722", "H 0.909 2.462 0.530", "H 1.878 1.335 1.009", "H -3.453 -0.991 0.010"], "saddle 6": ["F -1.103 -0.641 -2.621", "Si -0.523 -0.695 -1.105", "F -0.637 1.017 -1.050", "F -0.422 -2.363 -1.193", "N -1.622 -0.783 0.324", "Si -2.169 -2.437 0.831", "Si -2.908 0.499 0.354", "F 2.189 -1.469 2.386", "O 1.762 1.767 -0.276", "P 2.345 0.320 -0.552", "O 3.167 -0.135 0.602", "O 3.205 0.367 -1.843", "O 1.130 -0.615 -0.828", "O -0.233 -0.222 2.361", "O 0.705 2.240 2.380", "O 1.948 0.907 -4.006", "H -2.963 -3.061 -0.245", "H -0.994 -3.234 1.223", "H -3.022 -2.216 2.019", "H -2.369 1.701 1.016", "H -4.022 -0.063 1.147", "H -3.369 0.768 -1.021", "H 1.179 2.253 1.526", "H 0.863 1.894 -0.656", "H 2.615 -0.928 1.654", "H 1.561 1.797 -3.981", "H 0.075 0.737 2.382", "H 0.589 -0.763 2.397", "H 2.704 0.597 -2.712", "H 0.019 2.922 2.297", "H -0.892 -0.470 1.301", "H 1.190 0.308 -4.112"], "intermediate 5": ["F -1.362 -1.630 -0.327", "Si 0.229 -1.321 -0.271", "F 1.244 -2.427 0.348", "F 0.441 -1.945 -1.808", "N -0.027 -0.662 1.559", "Si 1.524 -0.481 2.491", "Si -1.313 -1.528 2.508", "F -2.595 1.096 -2.306", "O 0.738 2.638 -1.079", "P 0.922 1.322 -1.734", "O -0.103 0.991 -2.873", "O 0.793 0.177 -0.660", "O 2.322 1.173 -2.397", "O -0.773 2.094 1.151", "O 2.755 -1.217 -3.263", "O -3.039 1.361 -0.001", "H 1.302 0.604 3.467", "H 1.763 -1.767 3.177", "H 2.607 -0.146 1.550", "H -1.172 -2.970 2.238", "H -1.046 -1.238 3.935", "H -2.624 -0.991 2.103", "H 3.565 -1.613 -2.902", "H -0.193 2.434 0.427", "H -0.368 0.319 1.431", "H -3.292 0.511 0.395", "H -1.079 1.047 -2.636", "H -2.204 1.653 0.473", "H 2.547 0.241 -2.759", "H 2.021 -1.699 -2.834", "H -2.795 1.201 -1.246", "H -0.787 2.771 1.844"], "saddle 7": ["F -1.342 -2.349 -0.273", "Si 0.079 -1.540 -0.398", "F 1.176 -2.595 0.154", "F 0.146 -1.951 -2.009", "N -0.305 -0.781 1.346", "Si 1.096 -0.919 2.514", "Si -1.895 -1.257 2.106", "F -1.855 0.158 -1.309", "O 1.553 2.289 -0.631", "P 1.155 1.125 -1.583", "O -0.110 1.373 -2.365", "O 0.972 -0.135 -0.685", "O 2.410 0.944 -2.478", "O -0.100 2.164 1.325", "O 2.217 -1.233 -3.828", "O -2.615 2.216 0.420", "H 1.080 -2.296 3.042", "H 2.340 -0.593 1.800", "H 0.824 0.058 3.588", "H -1.862 -2.705 2.372", "H -1.934 -0.511 3.385", "H -3.001 -0.833 1.234", "H 3.009 -1.791 -3.772", "H 0.931 2.355 0.182", "H -0.352 0.252 1.212", "H -2.872 2.979 -0.121", "H -1.160 0.728 -1.837", "H -1.040 2.327 1.036", "H 2.390 0.099 -3.066", "H 1.537 -1.698 -3.303", "H -2.500 1.481 -0.216", "H 0.028 2.639 2.160"], "intermediate 6": ["F 1.594 -0.477 1.282", "Si -0.047 -0.845 0.977", "F -0.252 -1.277 2.593", "F -1.676 -1.118 0.661", "N -0.487 1.015 1.454", "Si -0.330 1.371 3.224", "Si -2.038 1.617 0.738", "F 0.364 -2.435 0.552", "O 2.624 -0.481 -1.155", "P 1.233 0.000 -1.749", "O 1.017 -0.629 -3.087", "O 0.147 -0.310 -0.715", "O 1.311 1.556 -1.949", "O -0.736 -2.355 -3.483", "O 1.525 2.836 0.333", "O -0.858 -3.778 -1.425", "H -0.423 2.847 3.337", "H -1.463 0.761 3.942", "H 0.985 0.925 3.713", "H -2.128 1.265 -0.687", "H -1.995 3.091 0.883", "H -3.156 1.082 1.538", "H -0.383 -4.615 -1.547", "H 2.605 -0.506 -0.171", "H 0.257 1.596 1.016", "H 1.422 2.091 -1.102", "H -0.009 -1.614 -3.315", "H -1.595 -1.913 -3.603", "H 1.278 3.774 0.333", "H 2.417 2.801 0.717", "H -0.402 -3.316 -0.684", "H -0.798 -2.959 -2.620"], "saddle 8": ["F 1.059 -0.982 -1.245", "Si 1.881 0.402 -0.967", "F 1.627 1.881 -0.326", "F 1.394 0.973 -2.451", "N 2.136 -0.251 0.834", "Si 3.223 -1.705 0.965", "Si 2.541 1.009 2.083", "F 3.442 0.226 -1.345", "O -2.546 0.090 1.995", "P -1.524 -0.461 0.943", "O -2.362 -1.408 0.022", "O -1.009 0.739 0.061", "O -0.374 -1.088 1.648", "O -1.533 -1.701 -2.389", "O -4.691 1.234 1.069", "O -1.509 1.073 -2.495", "H 4.590 -1.186 1.179", "H 3.126 -2.499 -0.271", "H 2.757 -2.471 2.138", "H 3.657 1.826 1.574", "H 1.328 1.785 2.387", "H 2.978 0.245 3.274", "H -2.132 1.723 -2.857", "H -3.381 0.528 1.618", "H 1.180 -0.601 1.123", "H -0.575 -1.847 -2.312", "H -1.361 0.876 -0.870", "H -0.625 1.337 -2.810", "H -4.462 1.962 0.468", "H -5.220 0.625 0.530", "H -1.603 -0.753 -2.644", "H -2.012 -1.581 -0.929"], "intermediate 7": ["F -1.420 2.321 -1.705", "Si -0.957 0.872 -1.015", "F 0.605 0.990 -1.640", "F -1.508 -0.024 -2.302", "N -0.397 1.893 0.569", "Si 1.243 2.671 0.379", "Si -0.538 1.031 2.172", "F -3.780 -1.459 0.181", "O -1.823 -2.772 -0.103", "P -0.486 -2.091 -0.151", "O 0.374 -2.542 1.070", "O 0.244 -2.500 -1.475", "O -0.577 -0.549 -0.068", "O 2.776 -1.628 0.959", "O 2.411 -1.052 -1.725", "O -2.680 0.842 -0.245", "H 1.414 3.501 1.594", "H 1.236 3.527 -0.819", "H 2.263 1.611 0.357", "H 0.696 0.249 2.360", "H -0.592 2.122 3.172", "H -1.764 0.226 2.251", "H 2.834 -1.399 0.002", "H -2.934 -2.072 0.063", "H -3.140 -0.031 -0.070", "H 1.121 -2.027 -1.645", "H 3.451 -2.309 1.104", "H 1.343 -2.202 1.075", "H 3.017 -1.125 -2.478", "H 1.955 -0.190 -1.811", "H -3.321 1.439 -0.668", "H -1.064 2.678 0.614"]}, "notes_on_the_results": {"doubts": ["A side branch leads to intermediate 6, with another of the molecules bound to the centre. By a scan on the learned potential, with ωB97M-V's energy at its top, breaking the named bond from there, or one like it, is easier than returning to the path. That rival reaction may well be the main one, and the barrier leaves its branch out."]}, "run_times": ["search by a learned potential (OrbMol-v2) plus a model of solvation (32 atoms): 1,041 s on 32 vCPUs (AMD EPYC).", "convergence of saddles, with the descents to their ends, by B3LYP-D4 in C-PCM water, in PySCF, 17 runs (32 atoms): 383 to 2,941 s each on 16 vCPUs (AMD EPYC, Intel Xeon).", "relaxation of the lowest candidates by B3LYP-D4 in C-PCM water, in PySCF, 10 runs (32 atoms): 130 to 1,058 s each on 16 vCPUs (AMD EPYC, Intel Xeon).", "vibrations by B3LYP-D4 in C-PCM water, in PySCF, 17 runs (32 atoms): 936 to 1,883 s each on 32 vCPUs (AMD EPYC, Intel Xeon).", "def2-TZVPD single points in PySCF, in four functionals in SMD water, and in ωB97M-V also in C-PCM and a vacuum, 24 runs (32 atoms): 936 to 1,729 s each on 8 vCPUs (AMD EPYC, Intel Xeon).", "search by a learned potential (OrbMol-v2) plus a model of solvation, 2 runs (13 to 19 atoms): 105 to 689 s each on 16 vCPUs (AMD EPYC, Intel Xeon).", "relaxation of the lowest candidates by B3LYP-D4 in C-PCM water, in PySCF, 4 runs (2 to 13 atoms): 12 to 225 s each on 4 vCPUs (AMD EPYC, Intel Xeon).", "vibrations by B3LYP-D4 in C-PCM water, in PySCF, 2 runs (13 to 19 atoms): 154 to 299 s each on 16 vCPUs (AMD EPYC, Intel Xeon).", "relaxation of the lowest candidates by B3LYP-D4 in C-PCM water, in PySCF (19 atoms): 320 s on 8 vCPUs (AMD EPYC).", "search by a learned potential (OrbMol-v2) plus a model of solvation, 3 runs (2 to 10 atoms): 11 to 133 s each on 4 vCPUs (AMD EPYC, Intel Xeon).", "vibrations by B3LYP-D4 in C-PCM water, in PySCF, 3 runs (2 to 10 atoms): 7 to 86 s each on 4 vCPUs (AMD EPYC).", "ωB97M-V/def2-QZVPPD single point in SMD water, in PySCF, 17 runs (32 atoms): 306 to 489 s each on 32 vCPUs (AMD EPYC, Intel Xeon).", "def2-TZVPD single points in PySCF, in four functionals in SMD water, and in ωB97M-V also in C-PCM and a vacuum, 5 runs (2 to 19 atoms): 11 to 360 s each on 4 vCPUs (AMD EPYC, Intel Xeon).", "ωB97M-V/def2-QZVPPD single point in SMD water, in PySCF (13 atoms): 142 s on 4 vCPUs (AMD EPYC).", "ωB97M-V/def2-QZVPPD single point in SMD water, in PySCF (19 atoms): 198 s on 8 vCPUs (AMD EPYC)."]}